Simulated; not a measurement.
{"formula": "HgCdO2", "space_group": "R-3m", "property": "point defect", "of": {"defect": "N on O's site"}, "method": {"name": "HSE06 supercell at one k-point, with the atoms held where r²SCAN left them after a search in PBEsol, and corrected for its size", "program": "VASP 6.6.1, with our DFT code for the band gap and the permittivities, and pydefect 0.10.1 for the correction"}, "notes": ["Charges from +1 to −1 were calculated, in a supercell of 48 atoms whose images lie 9.6 Å apart. There, at one mean-value k-point, away from Γ, VASP relaxed ten defect structures with PBEsol, and then, with r²SCAN, the best at each charge that the defect held. A relaxation stops, often at its first step in the second functional, once it is predicted to gain under 4 meV more in the first or 8 meV in the second, and that gain is counted. One that runs out of steps may have up to 50 meV left. The size correction (after Kumagai and Oba) uses a static permittivity of 7.4 to 10.5 by axis.", "Each charge's spin was chosen at a k-point that splits degenerate levels, and in PBEsol unless another came close there, so a higher one may be the true one. Only the nearest neighbours are listed, so longer bonds may be left out.", "The remaining notes are on the crystal's structure and ground state.", "The gap of an oxide of Zn, Cd, In or tetravalent Sn in r²SCAN is often half the real one."], "values": {"host_band_gap_eV": 1.92, "stable_charges": [1, 0, -1], "transition_levels": [{"charges": "+1/0", "above_valence_band_eV": 0.59, "below_conduction_band_eV": 1.32}, {"charges": "0/-1", "above_valence_band_eV": 1.61, "below_conduction_band_eV": 0.3}]}, "structure": {"cell": {"a": 3.49, "c": 18.682}, "sites": [["Hg", "3a", 0, 0, 0], ["Cd", "3b", 0, 0, 0.5], ["O", "6c", 0, 0, 0.1057]], "relaxed_in": "r²SCAN", "starting_structure": "a calculated one from the Materials Project"}, "ground_state": {"method": "r²SCAN", "program": "our DFT code", "energy_above_hull_meV_per_atom": 0, "magnetic_order": "none"}, "notes_on_the_results": {"notes": ["VASP then ran HSE06 on four of the defect's structures and on the perfect cell, with the atoms held. Those are the states that were stable in r²SCAN or might become so, and the hybrid hasn't tested any other charge. The valence-band top is the perfect cell's highest level, moved by r²SCAN's step from its k-point to the true top, and the gap of 1.9 eV is HSE06's by our DFT code. These values leave out spin–orbit coupling, which widens the ground state's gap by 0.04 eV.", "As the Fermi level rises through the gap, the defect's charge goes from +1 to 0, then −1. (+1/0) lies 0.59 eV above the valence-band top and 1.32 eV below the conduction-band bottom. (0/−1) lies 1.61 eV above the valence-band top and 0.30 eV below the conduction-band bottom.", "Counting from the valence-band top, the study from r²SCAN's energies, in the same gap, has (+1/0) at 0.82 eV; (0/−1) at 1.65 eV.", "At a charge of −1, it has 1 Hg at 1.98 Å and 3 Cd at 2.23 Å, where O had 1 Hg at 1.97 Å and 3 Cd at 2.31 Å. At a charge of 0, with one unpaired electron and 66% of the atoms' spin on one N, it has 1 Hg at 2.00 Å and 3 Cd at 2.30 Å, where O had 1 Hg at 1.97 Å and 3 Cd at 2.31 Å. At a charge of +1, with two unpaired electrons and 61% of the atoms' spin on one N, it has 1 Hg at 2.01 Å and 3 Cd at 2.33 to 2.36 Å, where O had 1 Hg at 1.97 Å and 3 Cd at 2.31 Å."], "on_the_method": {"known_error": "Only two deep acceptors' levels were checked, which were 0.06 and 0.13 eV deeper than measured."}}, "run_times": {"this_property": ["Our DFT code, HSE06 single point (4 atoms, 256 k-points): 15 s on 16 vCPUs (AMD EPYC).", "Our DFT code, r²SCAN single point with band energies (4 atoms, 432 k-points, bands at 4 k-points): 5 s on 4 vCPUs (AMD EPYC).", "Our DFT code, r²SCAN DFPT Γ-point phonons, permittivity and Born charges with their ground state (4 atoms, 432 k-points, 1,372-point k-mesh for the density and further k-points of its own for the field's response): 41 s on 16 vCPUs (AMD EPYC).", "pydefect, finite-size charge corrections, 19 runs: 2 to 3 s each on 4 vCPUs (AMD EPYC), summing to 49 s.", "Its runs, timed or not, include those on the perfect crystal, and the semilocal search for the defect's structures."]}}